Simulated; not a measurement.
{"formula": "La4AgSn8", "space_group": "Pmm2", "property": "relaxed structure and formation energy", "method": {"name": "r²SCAN", "program": "dft", "known_error": "On alloys and other crystals with few anions or none in our tests, it missed measured formation enthalpies by 0.05 eV per atom and volumes by 1.5% on average. Its competing phases and elements may have used any of our builds. Put on one zero, their energies agreed within 0.13 meV per atom in nine of ten, but about one magnetic run in fifty ended in another state."}, "notes": ["A learned potential took the relaxation's first steps, and DFT finished it. No distortion of lower symmetry was looked for, except any that an order of spins or orbitals brings, so the crystal may be unstable against one.", "The values with spin–orbit coupling rest on a further run, with no atom moved. All the others leave it out.", "The hull is built from a list of measured and predicted phases of these elements, in the same method. Most of those were relaxed by a learned potential and then loosely by DFT, which in a few left the potential's cell as it was.", "In our tests the cohesive energies of 22 transition metals missed by 0.4 eV per atom on average, and a compound carries its elements' errors in proportion.", "The states at the Fermi level are averaged over about 0.1 eV.", "A label such as La1 counts that element's sites, in the structure's order.", "The formation energy is relative to double hcp La, fcc Ag and grey Sn.", "Our list of phases has no other structure of this formula, so none was compared.", "r²SCAN puts grey tin, the reference for Sn, about 0.1 eV per atom too far below white tin, the metal (against the real difference in Mehl et al., arXiv:2010.07168). So a metal's formation energy can be about 0.1 eV too high for each Sn atom, as our fit to measured intermetallics also finds, with a wide scatter. That changes its energy above the hull only where elemental Sn is a competing phase."], "structure": {"cell": {"a": 4.458, "b": 4.558, "c": 18.633}, "sites": [["La", "1a", 0, 0, 0], ["La", "1b", 0, 0.5, 0.485], ["La", "1c", 0.5, 0, 0.2046], ["La", "1d", 0.5, 0.5, 0.6964], ["Ag", "1a", 0, 0, 0.7711], ["Sn", "1a", 0, 0, 0.3485], ["Sn", "1a", 0, 0, 0.6278], ["Sn", "1b", 0, 0.5, 0.1555], ["Sn", "1b", 0, 0.5, 0.8614], ["Sn", "1c", 0.5, 0, 0.5301], ["Sn", "1c", 0.5, 0, 0.8614], ["Sn", "1d", 0.5, 0.5, 0.0547], ["Sn", "1d", 0.5, 0.5, 0.3411]], "relaxed_in": "r²SCAN", "before_relaxation": {"source": "a calculated one from the Alexandria database", "space_group": "Pmm2", "cell": {"a": 4.5, "b": 4.612, "c": 18.105}, "sites": [["La", "1a", 0, 0, 0], ["La", "1b", 0, 0.5, 0.4796], ["La", "1c", 0.5, 0, 0.197], ["La", "1d", 0.5, 0.5, 0.6895], ["Ag", "1a", 0, 0, 0.767], ["Sn", "1a", 0, 0, 0.3412], ["Sn", "1a", 0, 0, 0.6191], ["Sn", "1b", 0, 0.5, 0.1574], ["Sn", "1b", 0, 0.5, 0.8593], ["Sn", "1c", 0.5, 0, 0.5138], ["Sn", "1c", 0.5, 0, 0.8608], ["Sn", "1d", 0.5, 0.5, 0.0481], ["Sn", "1d", 0.5, 0.5, 0.3346]]}}, "values": {"formation_energy_eV_per_atom": -0.662, "energy_above_hull_meV_per_atom": 24, "cohesive_energy_eV_per_atom": 4.1, "band_gap_eV": 0.0, "states_at_fermi_level_per_eV_per_atom": 0.43, "unenhanced_sommerfeld_coefficient_mJ_per_K2_per_mol_of_atoms": 1.02, "density_g_per_cm3": 7.07, "volume_Å3_per_atom": 29.13, "magnetic_order": "none", "formation_energy_with_spin_orbit_eV_per_atom": -0.666, "band_gap_with_spin_orbit_eV": 0.0, "states_at_fermi_level_with_spin_orbit_per_eV_per_atom": 0.43, "dimensions_of_bonding": 3, "is_polar": true, "nearest_neighbours_Å": {"Ag–Sn": 2.67, "Sn–Sn": 2.88, "La–Sn": 3.3}, "neighbours": {"La1 and La3": "10 Sn at 3.32 to 3.69 Å", "La2": "10 Sn at 3.30 to 3.50 Å", "La4": "10 Sn at 3.43 to 3.85 Å and 4 Ag at 3.48 Å", "Ag": "5 Sn (1 at 2.67, 2 at 2.79 and 2 at 2.83 Å) and 4 La at 3.48 Å", "Sn1 and Sn8": "4 Sn at 3.19 Å and 4 La at 3.41 to 3.49 Å", "Sn2": "1 Ag at 2.67 Å, 2 Sn at 2.88 Å and 6 La (4 at 3.43 and 2 at 3.50 Å)", "Sn3 and Sn7": "2 Sn at 2.91 Å (100° apart) and 6 La at 3.32 to 3.69 Å", "Sn4": "2 Ag at 2.83 Å (107° apart), 4 Sn at 3.19 Å and 4 La (2 at 3.44 and 2 at 3.80 Å)", "Sn5": "2 Sn at 2.88 Å (102° apart) and 6 La (4 at 3.30 and 2 at 3.85 Å)", "Sn6": "2 Ag at 2.79 Å (106° apart), 4 Sn at 3.19 Å and 4 La (2 at 3.41 and 2 at 3.83 Å)"}, "lowest_mixture_of_other_formulas": [{"formula": "La2Sn5", "space_group": "Cmmm", "share_of_atoms": 0.511, "formation_energy_eV_per_atom": -0.641, "structure_is_from": "the Materials Project"}, {"formula": "La3Sn5", "space_group": "Fdd2", "share_of_atoms": 0.277, "formation_energy_eV_per_atom": -0.801, "structure_is_by_analogy": true}, {"formula": "La3Ag4Sn4", "space_group": "Immm", "share_of_atoms": 0.211, "formation_energy_eV_per_atom": -0.645, "structure_is_from": "the Materials Project"}], "energy_above_that_mixture_meV_per_atom": 24}, "notes_on_the_results": {"notes": ["No lower state came from starting with parallel or opposed spins."]}, "run_times": {"relaxation_and_ground_state": ["The learned potential PET-MAD, first guess at the structure, which DFT may not use (13 atoms): 15 s on 4 vCPUs (Intel Xeon).", "r²SCAN single point, 12 runs (13 atoms): from 36 s (80 k-points, light settings) to 82 s (80 k-points, spin-polarised, light settings) on 4 vCPUs (Intel Xeon), summing to 14 min.", "r²SCAN single point, 3 runs: from 24 s (13 atoms, 252 k-points) to 56 s (26 atoms, 48 k-points, spin-polarised, light settings) on 16 vCPUs (AMD EPYC), summing to 1.9 min.", "r²SCAN relaxation (13 atoms, 98 k-points, 6 steps): 25 s on 16 vCPUs (AMD EPYC).", "r²SCAN single point with band energies (13 atoms, 140 k-points, bands at 138 k-points): 33 s on 16 vCPUs (AMD EPYC).", "r²SCAN single point with density of states (13 atoms, 50 k-points, 400-point k-mesh for the density of states): 17 s on 16 vCPUs (AMD EPYC).", "r²SCAN+SOC single point with density of states (13 atoms, 50 k-points, 400-point k-mesh for the density of states): 84 s on 16 vCPUs (AMD EPYC).", "Together these used 2.1 vCPU-hours."]}}